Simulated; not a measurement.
{"series": "Ions by the loss of Br from PtBrₙ, in the gas", "what_changes": "the number of Br ligands, n", "about": "These values are gathered from the members' own records, and the series may have further members that aren't given here. A pair of members is compared in the methods that have both. The methods disagree on it if two put it in opposite orders, each by more than any stated margin, and it's otherwise too close to tell if one is within that margin. Signs are counted likewise. A percentage is null where the mean size is within the margin. Agreement between methods doesn't show that they're right.", "quantities": [{"quantity": "the threshold at 0 K of dissociative attachment, with the electron on what is lost, in eV", "methods_and_checks": ["A threshold is the least energy that an electron has to bring for the parts at rest, with no barrier or resonance calculated, and a negative one means that the step gives out energy. Single points in PySCF, in a triple-zeta basis with diffuse functions (quadruple zeta for CCSD(T)), on ωB97X-D3(BJ) structures, with a shared spin–orbit shift and, unless the value is vertical, zero-point energy. A member may never have been made. Each ion has the lowest form that any start reached. Other isomers weren't searched for, and may lie lower. Thresholds of attachment aren't checked against measurements."], "members": [{"member": "e⁻ + PtBr → Pt + Br⁻", "note": "The singlet of Pt lies too close to its triplet to be sure of its spin.", "ωB97M-V": -0.34, "PBE0-D3(BJ)": -0.33, "r²SCAN-D4": -0.34, "B2GP-PLYP-D3(BJ)": -0.37, "CCSD(T)": -0.42}, {"member": "e⁻ + PtBr2 → PtBr + Br⁻", "ωB97M-V": -0.48, "PBE0-D3(BJ)": -0.07, "r²SCAN-D4": 0.36, "B2GP-PLYP-D3(BJ)": -0.18, "CCSD(T)": -0.18}, {"member": "e⁻ + PtBr3 → PtBr2 + Br⁻", "ωB97M-V": -1.78, "PBE0-D3(BJ)": -1.63, "r²SCAN-D4": -1.63, "B2GP-PLYP-D3(BJ)": -1.51, "CCSD(T)": -1.74}, {"member": "e⁻ + PtBr4 → PtBr3 + Br⁻", "note": "The singlet of PtBr4 lies too close to its triplet to be sure of its spin.", "ωB97M-V": -2.01, "PBE0-D3(BJ)": -1.6, "r²SCAN-D4": -1.41, "B2GP-PLYP-D3(BJ)": -1.48, "CCSD(T)": -1.85}], "agreement": {"margin": 0.05, "all methods": {"on_each_member's_sign": {"agree": 3, "disagree": 1}, "on_each_pair's_order": {"agree": 4, "disagree": 2}}, "PBE0-D3(BJ) against ωB97M-V": {"on_each_member's_sign": {"agree": 4, "disagree": 0}, "on_each_pair's_order": {"agree": 4, "disagree": 1, "too_close_to_tell": 1}, "mean_difference": 0.245, "mean_absolute_difference_as_percent_of_the_mean_size": 21.3, "mean_absolute_difference_in_changes_between_members_as_percent_of_their_mean_size": 23.1}, "r²SCAN-D4 against ωB97M-V": {"on_each_member's_sign": {"agree": 3, "disagree": 1}, "on_each_pair's_order": {"agree": 4, "disagree": 2}, "mean_difference": 0.397, "mean_absolute_difference_as_percent_of_the_mean_size": 34.5, "mean_absolute_difference_in_changes_between_members_as_percent_of_their_mean_size": 47.1}, "B2GP-PLYP-D3(BJ) against ωB97M-V": {"on_each_member's_sign": {"agree": 4, "disagree": 0}, "on_each_pair's_order": {"agree": 4, "disagree": 1, "too_close_to_tell": 1}, "mean_difference": 0.267, "mean_absolute_difference_as_percent_of_the_mean_size": 24.5, "mean_absolute_difference_in_changes_between_members_as_percent_of_their_mean_size": 27.1}, "CCSD(T) against ωB97M-V": {"on_each_member's_sign": {"agree": 4, "disagree": 0}, "on_each_pair's_order": {"agree": 5, "disagree": 1}, "mean_difference": 0.105, "mean_absolute_difference_as_percent_of_the_mean_size": 12.6, "mean_absolute_difference_in_changes_between_members_as_percent_of_their_mean_size": 20.0}}}, {"quantity": "the threshold at 0 K of dissociative ionisation, in eV", "methods_and_checks": ["A threshold is the least energy that an electron has to bring for the parts at rest, with no barrier or resonance calculated, and a negative one means that the step gives out energy. Single points in PySCF, in a triple-zeta basis with diffuse functions (quadruple zeta for CCSD(T)), on ωB97X-D3(BJ) structures, with a shared spin–orbit shift and, unless the value is vertical, zero-point energy. A member may never have been made. Each ion has the lowest form that any start reached. Other isomers weren't searched for, and may lie lower. The check that follows covers only the members that are marked as within it. On 16 measured thresholds of dissociative ionisation (of halomethanes, three hydrides and three carbonyls), ωB97M-V is off by a mean of 0.25 eV (2.1%), which passes the limit of 3% that was set beforehand, as do its trends."], "members": [{"member": "e⁻ + PtBr → Pt⁺ + Br + 2 e⁻", "note": "The spin–orbit shift, which is only rough for a transition metal's ions, is 0.19 eV for this value.", "ωB97M-V": 11.56, "PBE0-D3(BJ)": 11.92, "r²SCAN-D4": 12.17, "B2GP-PLYP-D3(BJ)": 11.78, "CCSD(T)": 11.7}, {"member": "e⁻ + PtBr2 → PtBr⁺ + Br + 2 e⁻", "ωB97M-V": 12.09, "PBE0-D3(BJ)": 12.44, "r²SCAN-D4": 12.8, "B2GP-PLYP-D3(BJ)": 12.37, "CCSD(T)": 12.4}, {"member": "e⁻ + PtBr3 → PtBr2⁺ + Br + 2 e⁻", "note": "The methods disagree on the spin of PtBr2⁺: the quartet is lower in PBE0-D3(BJ) and r²SCAN-D4, by up to 0.10 eV. The relaxed PtBr2⁺ is taken as the doublet in every method.", "ωB97M-V": 11.55, "PBE0-D3(BJ)": 11.65, "r²SCAN-D4": 11.73, "B2GP-PLYP-D3(BJ)": 11.6, "CCSD(T)": 11.57}, {"member": "e⁻ + PtBr4 → PtBr3⁺ + Br + 2 e⁻", "note": "The singlet of PtBr4 lies too close to its triplet to be sure of its spin.", "ωB97M-V": 11.02, "PBE0-D3(BJ)": 11.32, "r²SCAN-D4": 11.44, "B2GP-PLYP-D3(BJ)": 11.25, "CCSD(T)": 11.06}], "agreement": {"margin": 0.05, "all methods": {"on_each_member's_sign": {"agree": 4, "disagree": 0}, "on_each_pair's_order": {"agree": 5, "disagree": 0, "too_close_to_tell": 1}}, "PBE0-D3(BJ) against ωB97M-V": {"on_each_member's_sign": {"agree": 4, "disagree": 0}, "on_each_pair's_order": {"agree": 5, "disagree": 0, "too_close_to_tell": 1}, "mean_difference": 0.277, "mean_absolute_difference_as_percent_of_the_mean_size": 2.4, "mean_absolute_difference_in_changes_between_members_as_percent_of_their_mean_size": 25.8}, "r²SCAN-D4 against ωB97M-V": {"on_each_member's_sign": {"agree": 4, "disagree": 0}, "on_each_pair's_order": {"agree": 5, "disagree": 0, "too_close_to_tell": 1}, "mean_difference": 0.48, "mean_absolute_difference_as_percent_of_the_mean_size": 4.2, "mean_absolute_difference_in_changes_between_members_as_percent_of_their_mean_size": 55.3}, "B2GP-PLYP-D3(BJ) against ωB97M-V": {"on_each_member's_sign": {"agree": 4, "disagree": 0}, "on_each_pair's_order": {"agree": 5, "disagree": 0, "too_close_to_tell": 1}, "mean_difference": 0.195, "mean_absolute_difference_as_percent_of_the_mean_size": 1.7, "mean_absolute_difference_in_changes_between_members_as_percent_of_their_mean_size": 21.7}, "CCSD(T) against ωB97M-V": {"on_each_member's_sign": {"agree": 4, "disagree": 0}, "on_each_pair's_order": {"agree": 5, "disagree": 0, "too_close_to_tell": 1}, "mean_difference": 0.127, "mean_absolute_difference_as_percent_of_the_mean_size": 1.1, "mean_absolute_difference_in_changes_between_members_as_percent_of_their_mean_size": 30.1}}}, {"quantity": "the threshold at 0 K of dissociative attachment, with the electron on what remains, in eV", "methods_and_checks": ["A threshold is the least energy that an electron has to bring for the parts at rest, with no barrier or resonance calculated, and a negative one means that the step gives out energy. Single points in PySCF, in a triple-zeta basis with diffuse functions (quadruple zeta for CCSD(T)), on ωB97X-D3(BJ) structures, with a shared spin–orbit shift and, unless the value is vertical, zero-point energy. A member may never have been made. Each ion has the lowest form that any start reached. Other isomers weren't searched for, and may lie lower. Thresholds of attachment aren't checked against measurements."], "members": [{"member": "e⁻ + PtBr → Pt⁻ + Br", "note": "ωB97M-V is 0.44 eV from CCSD(T) for this value, so the main value is unsure. The spin–orbit shift, which is only rough for a transition metal's ions, is 0.13 eV for this value.", "ωB97M-V": 1.15, "PBE0-D3(BJ)": 1.03, "r²SCAN-D4": 0.91, "B2GP-PLYP-D3(BJ)": 0.89, "CCSD(T)": 0.71}, {"member": "e⁻ + PtBr2 → PtBr⁻ + Br", "ωB97M-V": 0.72, "PBE0-D3(BJ)": 1.03, "r²SCAN-D4": 1.34, "B2GP-PLYP-D3(BJ)": 0.69, "CCSD(T)": 0.67}, {"member": "e⁻ + PtBr3 → PtBr2⁻ + Br", "ωB97M-V": -2.23, "PBE0-D3(BJ)": -1.79, "r²SCAN-D4": -1.53, "B2GP-PLYP-D3(BJ)": -1.85, "CCSD(T)": -2.1}, {"member": "e⁻ + PtBr4 → PtBr3⁻ + Br", "note": "The singlet of PtBr4 lies too close to its triplet to be sure of its spin.", "ωB97M-V": -2.95, "PBE0-D3(BJ)": -2.23, "r²SCAN-D4": -1.78, "B2GP-PLYP-D3(BJ)": -2.23, "CCSD(T)": -2.71}], "agreement": {"margin": 0.05, "all methods": {"on_each_member's_sign": {"agree": 4, "disagree": 0}, "on_each_pair's_order": {"agree": 5, "disagree": 1}}, "PBE0-D3(BJ) against ωB97M-V": {"on_each_member's_sign": {"agree": 4, "disagree": 0}, "on_each_pair's_order": {"agree": 5, "disagree": 0, "too_close_to_tell": 1}, "mean_difference": 0.338, "mean_absolute_difference_as_percent_of_the_mean_size": 22.6, "mean_absolute_difference_in_changes_between_members_as_percent_of_their_mean_size": 17.4}, "r²SCAN-D4 against ωB97M-V": {"on_each_member's_sign": {"agree": 4, "disagree": 0}, "on_each_pair's_order": {"agree": 5, "disagree": 1}, "mean_difference": 0.563, "mean_absolute_difference_as_percent_of_the_mean_size": 38.7, "mean_absolute_difference_in_changes_between_members_as_percent_of_their_mean_size": 28.3}, "B2GP-PLYP-D3(BJ) against ωB97M-V": {"on_each_member's_sign": {"agree": 4, "disagree": 0}, "on_each_pair's_order": {"agree": 6, "disagree": 0}, "mean_difference": 0.203, "mean_absolute_difference_as_percent_of_the_mean_size": 19.7, "mean_absolute_difference_in_changes_between_members_as_percent_of_their_mean_size": 22.0}, "CCSD(T) against ωB97M-V": {"on_each_member's_sign": {"agree": 4, "disagree": 0}, "on_each_pair's_order": {"agree": 5, "disagree": 0, "too_close_to_tell": 1}, "mean_difference": -0.03, "mean_absolute_difference_as_percent_of_the_mean_size": 12.2, "mean_absolute_difference_in_changes_between_members_as_percent_of_their_mean_size": 14.6}}}]}